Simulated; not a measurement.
{"step": "CH3N(CH)CH2* → CH3N(CH)CH* + H*", "face": "RuAl(110)", "about": "Part of a network of reactions for the thermal atomic layer deposition of RuAl on itself. The slab was cut from the crystal at rev-vdW-DF2's lattice (a = 2.993 Å), and is 6.3 Å thick, with its lowest 50% of atoms held and Al and Ru outermost. In rev-vdW-DF2 its surface energy is 42% above that of the lowest face that was tried, (100), at chemical potentials midway between those of the film's equilibria with its two neighbouring solids. In rev-vdW-DF2's tests of this slab with Cl, CO and an adatom, a finer k-mesh than the energies' moved an energy of adsorption by up to 0.007 eV (0.4%), a wider cell (where the site was the same) by 0.01 eV (0.6%), and more held layers by 0.05 eV (2.7%), where the percentages are of those energies' mean size. The clean slab has no moment in rev-vdW-DF2, but r²SCAN+rVV10 has a magnetic state that is 1 meV an atom lower, which isn't used.", "method": "Plane-wave PAW DFT in our DFT code. rev-vdW-DF2 made the structures and vibrations, from starts that learned potentials proposed, and r²SCAN+rVV10, optB88-vdW and RPBE are single points on those structures. optB88-vdW is close kin to rev-vdW-DF2, so their agreement shows little, and RPBE has no dispersion, so it binds large fragments too weakly. A star marks what is adsorbed. Each fragment is alone in its cell on a clean face, where a film that grows is crowded and rough. Energies are electronic, with no zero-point energy unless they say so. The slab is Al32Ru32, with its lowest 32 atoms held, in a cell of 1.01 nm² by 25 Å, with a dipole correction. Its k-mesh is 2×2 shifted for structures and 3×3 for energies, which are extrapolated from a Gaussian smearing of 0.2 eV. Each energy had a search for lower electronic states. rev-vdW-DF2's also tested for a magnet, and the other methods have spin only where it found one. Wavenumbers are with the slab held still, so by the reduced mass the stretch of a bond to one of its atoms is too low, by up to about half where that atom is much the lighter. Reactants and products are each at their lowest found, and apart, from runs that aren't among those timed here. Atoms count as bonded within 1.22 times the sum of their covalent radii plus 0.1 Å, and hollows of different stacking aren't told apart.", "search": "The learned potential PET-MAD began 18 scans and 40 guesses with the bonds half made, and refined the lowest, which it also tried at 24 other places. Another learned potential climbed from 32 copies of the lowest tops. DFT tried 2 of the lowest paths, and a lower one may exist. Moves between sites and conformers are taken to be faster than the step. One calculator jumped between all these structures, which is the likely cause of any warning on its trajectory's energy.", "known_errors": ["Against 15 barriers of small molecules on Ru, Rh, Ir and NiAl, derived from measurements (three are those of functionals that match molecular beams, one of them RPBE), the mean absolute error was 0.41 eV (46% of the mean size) in rev-vdW-DF2, 0.50 (55%) in r²SCAN+rVV10, 0.35 (39%) in optB88-vdW and 0.16 (18%) in RPBE. On average rev-vdW-DF2 put the 7 from the gas 0.56 eV (77%) too low, the 5 splittings on the surface 0.29 eV (31%) too low and the 3 recombinations 0.28 eV (22%) too high. In rev-vdW-DF2, 29 differences between them of over 0.2 eV (0.87 on average) were 58% off, and 86% had the right sign. So rev-vdW-DF2 missed our pass mark (0.2 eV and 25%, with differences under 50% off and 85% right in sign). RPBE met it. Trends between faces are barely tested. No measured case had a halogen, a precursor or a large ligand, or was on Mo or a silicide.", "A random 162 steps were searched again on PET-MAD alone, about three times as hard and from another seed. In rev-vdW-DF2 its top was over 0.1 eV lower (about 14% of a typical barrier) in 24, and that much higher in 11. Only 10 of the lower ones were converged saddles that lead to the products, and those were at most 0.5 eV lower.", "As a test of the program alone, VASP made r²SCAN+rVV10 single points on the same structures for 1099 steps of smaller fragments without spin. Its barriers differed from our DFT code's by a mean 0.004 eV (0.6% of their mean size), and by at most 0.03."], "outcome": "The top is a saddle that was converged on DFT's forces, with a negative curvature along its mode. DFT relaxations from its two sides gave the structures before and after it. Those could stop at 0.05 eV/Å, so either may be a shelf and no true minimum.", "top_above_the_reactants_eV": {"rev-vdW-DF2": 0.29, "r²SCAN+rVV10": 0.13, "optB88-vdW": 0.42, "RPBE": 0.57, "range": "0.44 eV, 125% of their mean size (0.29 eV without RPBE)"}, "reaction_energy_eV": {"rev-vdW-DF2": -0.35, "r²SCAN+rVV10": -0.58, "optB88-vdW": -0.26, "RPBE": -0.3, "range": "0.32 eV, 86% of their mean size (0.32 eV without RPBE)", "signs": "agree"}, "rates": {"about": "By transition-state theory, at kT/h over the highest in free energy of the top and the two sides, with no tunnelling, diffusion or count of equivalent paths. Where two fragments meet, a constant is per site, and is to be multiplied by both coverages. The adsorbate's atoms vibrate harmonically on a rigid slab, with imaginary modes and those under 50 cm⁻¹ raised to that, which understates the entropy of what is loosely bound.", "°C": [200, 300, 400], "forward": {"rev-vdW-DF2_zero_point_change_to_the_top_eV": -0.19, "rev-vdW-DF2_prefactor_over_the_top_at_300_°C_per_s": "1.9e+12", "log10_rate_constant_per_s": {"rev-vdW-DF2": [11.1, 11.4, 11.6], "r²SCAN+rVV10": [12.8, 12.7, 12.7], "optB88-vdW": [9.8, 10.3, 10.6], "RPBE": [8.1, 8.9, 9.5], "range": [4.7, 3.8, 3.2], "range_without_RPBE": [3.0, 2.4, 2.1]}}, "backward": {"rev-vdW-DF2_zero_point_change_to_the_top_eV": -0.04, "rev-vdW-DF2_prefactor_over_the_top_at_300_°C_per_s": "2.0e+12", "log10_rate_constant_per_s": {"rev-vdW-DF2": [5.9, 7.0, 7.9], "r²SCAN+rVV10": [5.0, 6.3, 7.3], "optB88-vdW": [5.4, 6.7, 7.5], "RPBE": [3.4, 5.0, 6.1], "range": [2.5, 2.0, 1.8], "range_without_RPBE": [0.9, 0.7, 0.6]}}}, "in_rev-vdW-DF2": {"apart": {"CH3N(CH)CH2*": "C to 1 Ru (×2)", "CH3N(CH)CH*": "C to 1 Ru (×2)", "H*": "H to 2 Ru"}, "along_the_path": {"before": {"eV_against_the_top_on_the_structures_mesh": -0.13, "parting_C4–H6_Å": 1.16, "bonded": "C to 1 Al and 2 Ru (×2); N to 1 Al; H to 1 Ru"}, "top": {"eV_against_the_top_on_the_structures_mesh": 0.0, "parting_C4–H6_Å": 1.49, "bonded": "C to 1 Al and 2 Ru (×2); N to 1 Al; H to 1 Ru"}, "after": {"eV_against_the_top_on_the_structures_mesh": -0.68, "parting_C4–H6_Å": 2.99, "bonded": "C to 1 Al and 2 Ru (×2); N to 1 Al; H to 1 Al and 2 Ru"}}, "at_the_top": {"bonds_to_the_slab_Å": {"C1–Ru(s)": [2.12, 2.29], "C1–Al(s)": [2.15], "N3–Al(s)": [2.44], "C4–Ru(s)": [2.17, 2.35], "C4–Al(s)": [2.23], "H6–Ru(s)": [1.68]}, "own_bonds_Å": {"C1–N3": 1.43, "N3–C4": 1.43, "N3–C7": 1.47}, "bader_charge_e": -0.94, "bader_charges_e": {"C1": -0.25, "N3": -1.01, "C4": -0.14, "C7": 0.33}, "work_function_eV": {"clean": 4.91, "with_it": 4.16}, "d_band_centre_of_the_bonded_atoms_when_clean_eV": -0.83, "largest_move_of_a_slab_atom_Å": 0.25, "wavenumbers_cm-1": "765i 88 154 168 177 279 298 307 414 518 565 593 615 804 864 967 1069 1098 1120 1262 1286 1401 1427 1439 1795 2901 2951 2985 2995 3038", "structure_Å": "C1 0.00 0.00 1.49; H2 -0.59 0.58 2.22; N3 1.08 -0.61 2.20; C4 2.06 -1.46 1.59; H5 2.87 -1.61 2.32; H6 1.40 -2.79 1.67; C7 1.51 0.09 3.42; H8 0.63 0.44 3.96; H9 2.08 -0.60 4.05; H10 2.15 0.96 3.16; Al(s) 1.12 -0.61 -0.24; Ru(s) -1.43 -0.70 0.09; Ru(s) 0.23 1.77 0.06; Ru(s) 3.66 -0.67 0.06; Ru(s) 1.96 -3.04 0.11"}}, "run_times": ["a search for a fragment's poses with the learned potential PET-MAD (74 atoms): 710 s on 16 vCPUs (Intel Xeon).", "a search for a step's saddles with the learned potential PET-MAD (74 atoms): 588 s on 16 vCPUs (Intel Xeon).", "rev-vdW-DF2 search for a saddle and its ends in our DFT code, with the learned potential PET-MAD choosing the steps (74 atoms): 672 s on 16 vCPUs (AMD EPYC).", "rev-vdW-DF2 relaxation of a slab in our DFT code (64 atoms): 22 s on 16 vCPUs (AMD EPYC).", "rev-vdW-DF2 single point on a slab in our DFT code, with a search for lower electronic states, 3 runs (64 to 74 atoms): 15 to 615 s each on 16 vCPUs (AMD EPYC, Intel Xeon).", "r²SCAN+rVV10 single point on a slab in our DFT code, with a search for lower electronic states, 2 runs (64 to 74 atoms): 202 to 301 s each on 16 vCPUs (Intel Xeon).", "optB88-vdW single point on a slab in our DFT code, with a search for lower electronic states, 2 runs (64 to 74 atoms): 29 to 48 s each on 16 vCPUs (AMD EPYC).", "RPBE single point on a slab in our DFT code, with a search for lower electronic states, 2 runs (64 to 74 atoms): 22 to 24 s each on 16 vCPUs (AMD EPYC).", "searches for saddles and their ends with a learned potential, and not DFT (74 atoms): 19 s on one shared H100.", "rev-vdW-DF2 force constants of an adsorbate by finite differences in our DFT code, 2 runs (74 atoms): 302 to 369 s each on 16 vCPUs (AMD EPYC, Intel Xeon)."]}